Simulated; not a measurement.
{"property": "core-level binding energies and their shifts (XPS)", "surface": "bare NiAl(110)", "species": "AlMeCl2 (dichloro(methyl)aluminium), adsorbed whole. Its Al is bonded to 1 Ni of the surface; 2 of its Cl are each bonded to 1 Al of the surface.", "structure_from": "r²SCAN+rVV10 in our DFT code relaxed it, after a search with a learned potential. It's the lowest structure found in which the adsorbate stays whole, and its reactions, which may lead lower, weren't searched for. In that functional it lies at -1.67 eV from the clean slab and the free adsorbate.", "series": ["Core levels after adsorption of the methylaluminium chlorides on bare NiAl(110), changing the number of Cl", "Core levels after adsorption of compounds of Al on bare NiAl(110), changing the ligands", "Core levels after adsorption of AlMeCl2 on bare silicides and aluminides, changing the compound"], "slab": "The slab was cut from the bulk crystal, with 4 atomic layers. The lowest 2 are held at the bulk's places. Here its cell has 32 Ni, 33 Al, C, 3 H and 2 Cl in all, on 0.92 nm², which makes 1.08 of the added species per nm².", "definition": "A binding energy is the energy that takes one electron out of that atom's core shell, with the other electrons relaxed and the nuclei held, as in the main line of an X-ray photoelectron spectrum (XPS). It counts from the Fermi level. For a shift from a gas, the clean face's work function is added. A shift is this line less the other, so that a positive one is a higher binding energy. Its initial-state part is the change in the depth of the shell's Kohn–Sham level without a hole, and its final-state part is the rest, which is negative where the hole is better screened. Satellites, multiplets and vibrations are left out.", "method": "Plane-wave PAW DFT in VASP 6.6.1, in r²SCAN, RPBE and PBEsol, all on that one structure, with a cutoff of 450 eV, real-space projectors, Gaussian smearing of 0.15 eV, a Γ-centred 3×3 mesh, and the Coulomb kernel cut off across the vacuum. The PAW files are Ni, Al_GW, C, H and Cl_GW. Each energy is the difference of two self-consistent total energies, with and without the hole (ΔSCF). The hole is spherical and has no spin, and the rest of the core is frozen. The runs have no spin. The electron goes to the Fermi level. Our own classical correction, for a charge and its mirror image with the calculated dipole, takes out the repulsion of the hole's periodic images. Charges are Bader's, from critic2, and count the hole's own. They're only a rough guide to a shift, since a hole makes its atom's basin swell, and the border between two atoms of one element moves easily. So a species' gain of Bader electrons overstates what the hole draws from the slab, most of all where its atom is bonded to the surface. A bond here is a distance within about 0.4 Å of the sum of two covalent radii.", "scale": "The calculation gives only differences, so each functional is made to match one measured line of each element, which no shift depends on: Al 2p3/2 at 72.7 eV from the Fermi level in aluminium (as given by Preobrajenski et al., 2021); Cl 2p3/2 at 207.39 eV in HCl gas (as given by Beach, 1985); C 1s at 290.84 eV in CH4 gas (as given by Wang and Chong, 2025); Ni 2p3/2 at 852.8 eV from the Fermi level in NiAl (as given by Hsu et al., 1988).", "known_errors": "Our lab check was on faces of metals, clean and with atoms or small molecules. r²SCAN missed 19 measured shifts of the substrate's own top atoms by 0.07 eV on average, or 20% of their mean size (RPBE by 0.06 eV and PBEsol by 0.06 eV), and by 0.1 at most, and had the right sign in 15 of the 15 of 0.2 eV or more. It missed 34 binding energies by 0.20 eV on average, or 0.05% (RPBE by 0.26 eV and PBEsol by 0.27 eV), and by 0.7 at most. In a change of those from one species or surface to another it missed by 0.29 eV, or 23% of the changes' mean size. That met our own marks. It had no case like this one, with such a species on this sort of substrate, so these values' errors may be larger. The scale of Al is set in a metallic crystal, and carries over to other materials less well. On such scales r²SCAN's binding energies of gases were off from measurements by -0.1 to +0.1 eV for Sn, -1.2 to -0.3 eV for Ti, -1.1 to -0.3 eV for Cr, +0.3 to +0.4 eV for Fe and +0.2 to +0.9 eV for Co (at most 0.3%), and no other element was tested. A distance between such a line and another element's has that error too, and shifts between like compounds should be surer. On the molecules by which we chose the PAW files, r²SCAN's shifts differed on average from those of all-electron PySCF, whose whole core relaxes, by 0.15 eV for Al (6%; 6 molecules; 0.09 eV in the final-state part alone), 0.09 eV for Cl (3%; 7 molecules; 0.03 eV in the final-state part alone), 0.05 eV for C (1%; 10 molecules; 0.03 eV in the final-state part alone) and 0.08 eV for Ni (8%; 3 molecules; 0.23 eV in the final-state part alone). In tests on Al, Cu or Ru, a line moved by 0.02 eV on average and 0.07 at most with the holes twice as far apart, at the same coverage (6 holes, in PBEsol); by 0.01 eV on average and 0.02 at most with a finer k-mesh (6 holes, in PBEsol); by 0.04 eV on average and 0.14 at most with a cutoff of 600 eV and exact projectors (6 holes, in r²SCAN). At the top of a tall species the holes' distance moved one by 0.11 eV. No thicker slab of a metal was tested. No shift of a surface species from a free molecule was checked against measurements, and such a one also has the error of the face's vacuum level. The lines are for this coverage, and include the field of the species in the other cells. In three PBEsol tests outside metals, a quarter of the coverage moved a line by 0.14 to 0.37 eV, or 14 to 27% of the species' change to the vacuum level. A line also depends on its structure: bonds 0.02 Å shorter moved one molecule's Hf 4f by 0.22 eV.", "substrate": {"about": "Its own lines are of a hole in a supercell of 128 atoms of the bulk crystal, at the slab's calculated lattice. The scales' crystals have lattices of their own, so even a pure metal's line can differ a little from the one that sets its scale.", "binding_energy_eV": {"Ni 2p3/2": {"r²SCAN": 852.87, "RPBE": 852.87, "PBEsol": 852.87}, "Al 2p3/2": {"r²SCAN": 72.42, "RPBE": 72.48, "PBEsol": 72.46}}, "clean_face's_work_function_eV": {"r²SCAN": 4.83, "RPBE": 4.62, "PBEsol": 4.81}, "work_function_with_the_species_in_r²SCAN_eV": 4.97}, "lines": [{"line": "Al 2p3/2", "atom": "Al1", "which_is": "Al in AlMeCl2, bonded to C and 2 Cl, and to Ni of the surface", "atoms_like_it_with_itself": 1, "bond_lengths_ang": {"C": [1.94], "Cl": [2.29, 2.29], "surface Ni": [2.36]}, "height_over_the_clean_face's_outermost_heavy_atom_ang": 2.2, "binding_energy_eV": {"r²SCAN": 73.31, "RPBE": 73.31, "PBEsol": 73.25}, "shifts": [{"from": "the substrate's own line", "eV": {"r²SCAN": 0.88, "RPBE": 0.83, "PBEsol": 0.8}, "initial-state_part_in_r²SCAN_eV": 0.38, "final-state_part_in_r²SCAN_eV": 0.5}, {"from": "free AlMeCl2's Al bonded to C and 2 Cl", "eV": {"r²SCAN": -3.41, "RPBE": -3.44, "PBEsol": -3.32}, "initial-state_part_in_r²SCAN_eV": -0.56, "final-state_part_in_r²SCAN_eV": -2.85}], "in_r²SCAN": {"bader_charge_without_and_with_the_hole_e": [2.18, 1.59], "species'_gain_of_bader_electrons_with_the_hole": 1.23, "correction_for_the_hole's_images_already_included_eV": -0.03}}, {"line": "Cl 2p3/2", "atom": "Cl2", "which_is": "Cl in AlMeCl2, bonded to Al, and to Al of the surface", "atoms_like_it_with_itself": 2, "bond_lengths_ang": {"Al": [2.29], "surface Al": [2.42]}, "height_over_the_clean_face's_outermost_heavy_atom_ang": 2.6, "binding_energy_eV": {"r²SCAN": 198.87, "RPBE": 198.89, "PBEsol": 198.91}, "shifts": [{"from": "free AlMeCl2's Cl bonded to Al", "eV": {"r²SCAN": -2.2, "RPBE": -2.31, "PBEsol": -2.18}, "initial-state_part_in_r²SCAN_eV": 0.52, "final-state_part_in_r²SCAN_eV": -2.72}], "in_r²SCAN": {"bader_charge_without_and_with_the_hole_e": [-0.86, -0.14], "species'_gain_of_bader_electrons_with_the_hole": 0.4, "correction_for_the_hole's_images_already_included_eV": -0.05}}, {"line": "C 1s", "atom": "C3", "which_is": "C in AlMeCl2, bonded to 3 H and Al", "atoms_like_it_with_itself": 1, "bond_lengths_ang": {"H": [1.09, 1.09, 1.09], "Al": [1.94]}, "height_over_the_clean_face's_outermost_heavy_atom_ang": 3.5, "binding_energy_eV": {"r²SCAN": 283.06, "RPBE": 283.16, "PBEsol": 283.19}, "shifts": [{"from": "free AlMeCl2's C bonded to 3 H and Al", "eV": {"r²SCAN": -2.49, "RPBE": -2.57, "PBEsol": -2.47}, "initial-state_part_in_r²SCAN_eV": -0.6, "final-state_part_in_r²SCAN_eV": -1.89}], "in_r²SCAN": {"bader_charge_without_and_with_the_hole_e": [-0.72, -1.37], "species'_gain_of_bader_electrons_with_the_hole": 0.43, "correction_for_the_hole's_images_already_included_eV": -0.2}}, {"line": "Ni 2p3/2", "atom": "Ni4", "which_is": "surface Ni bonded to 6 Al and 4 Ni, and to Al of the species", "atoms_like_it_with_itself": 1, "bond_lengths_ang": {"Al": [2.39, 2.39, 2.48, 2.48, 2.51, 2.51], "Ni": [2.76, 2.76, 2.86, 2.91], "species Al": [2.36]}, "height_over_the_clean_face's_outermost_heavy_atom_ang": -0.2, "binding_energy_eV": {"r²SCAN": 853.19, "RPBE": 853.14, "PBEsol": 853.12}, "shifts": [{"from": "the substrate's own line", "eV": {"r²SCAN": 0.32, "RPBE": 0.27, "PBEsol": 0.25}, "initial-state_part_in_r²SCAN_eV": 0.26, "final-state_part_in_r²SCAN_eV": 0.06}], "in_r²SCAN": {"bader_charge_without_and_with_the_hole_e": [-2.38, -1.62], "correction_for_the_hole's_images_already_included_eV": 0.0}}, {"line": "Al 2p3/2", "atom": "Al5", "which_is": "surface Al bonded to 6 Ni and 2 Al, and to Cl of the species", "atoms_like_it_with_itself": 2, "bond_lengths_ang": {"Ni": [2.5, 2.51, 2.51, 2.53, 2.67, 2.67], "Al": [2.87, 2.9], "species Cl": [2.42]}, "height_over_the_clean_face's_outermost_heavy_atom_ang": 0.2, "binding_energy_eV": {"r²SCAN": 72.89, "RPBE": 72.92, "PBEsol": 72.91}, "shifts": [{"from": "the substrate's own line", "eV": {"r²SCAN": 0.46, "RPBE": 0.45, "PBEsol": 0.45}, "initial-state_part_in_r²SCAN_eV": 0.6, "final-state_part_in_r²SCAN_eV": -0.14}], "in_r²SCAN": {"bader_charge_without_and_with_the_hole_e": [1.72, 0.27], "correction_for_the_hole's_images_already_included_eV": 0.0}}], "agreement_of_the_functionals": {"shifts_whose_sign_they_agree_on": 6, "shifts_whose_sign_they_disagree_on": 0, "their_mean_span": "0.09 eV, or 5% of the shifts' mean size"}, "clean_face's_top_atoms'_binding_energies_in_r²SCAN_eV": ["Al bonded to 6 Ni and 4 Al, 0.0 Å deep: 72.25", "Ni bonded to 6 Al and 4 Ni, 0.2 Å deep: 852.50", "Al bonded to 8 Ni and 6 Al, 2.1 Å deep: 72.27", "Ni bonded to 8 Al and 6 Ni, 2.1 Å deep: 852.83"], "structure": {"about": "In Å, with z along the outward normal. The atoms with lines are numbered, and the rest of the species and the slab's nearest atoms follow.", "cell_ang": [[11.43, 0.0, 0.0], [-5.715, 8.082, 0.0], [0.0, 0.0, 21.0]], "atoms": ["Al1 0.00 0.00 0.00", "Cl2 1.34 -1.80 0.43", "C3 -1.41 -0.01 1.34", "Ni4 -0.18 0.00 -2.35", "Al5 1.26 -2.02 -1.98", "H -0.99 0.00 2.35", "H -2.04 -0.90 1.24", "H -2.06 0.87 1.23", "Cl 1.34 1.80 0.44", "Al 1.27 0.00 -4.25", "Al -1.61 0.00 -4.28", "Al 1.25 2.02 -1.97", "Al -1.61 -2.02 -2.18", "Al -1.61 2.03 -2.18", "Ni -0.17 -4.03 -2.37", "Ni 2.70 -4.03 -2.37", "Ni 2.72 0.00 -2.38", "Ni -0.15 -2.00 -4.25", "Ni 2.68 -2.02 -4.24", "Ni -0.15 2.01 -4.25", "Ni -3.05 0.00 -2.36", "Al 4.15 -2.03 -2.16", "Al 1.26 -4.04 -4.25"]}, "run_times": ["the ground state of a slab in VASP, in PBEsol and then RPBE and then r²SCAN (71 atoms): 972 s on 16 vCPUs (AMD EPYC).", "a core hole of a slab in VASP, in PBEsol and then RPBE and then r²SCAN, 5 runs (71 atoms): 957 to 1,053 s each on 16 vCPUs (AMD EPYC, Intel Xeon)."]}